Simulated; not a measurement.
{"film": "RuAl", "face": "RuAl(110)", "precursor": "RuH2(PF3)4", "co_reactants": ["Al(N(CH3)2)3", "H2"], "about": "A calculated cycle of thermal atomic layer deposition (ALD), in growth on one face of the film itself, so it says nothing of nucleation on another material. Its values are calculated, and use a measurement only where they say so. The precursor and the process may never have been tried, and volatility wasn't calculated. * marks an adsorbed species, (g) a gas and (s) a solid. Formulas show which atoms are joined, and no multiple bonds.", "caveat": "In rev-vdW-DF2's tests of this slab with Cl, CO and an adatom, a finer k-mesh than the energies' moved an energy of adsorption by up to 0.007 eV (0.4%), a wider cell (where the site was the same) by 0.01 eV (0.6%), and more held layers by 0.05 eV (2.7%), where the percentages are of those energies' mean size. The clean slab has no moment in rev-vdW-DF2, but r²SCAN+rVV10 has a magnetic state that is 1 meV an atom lower, which isn't used.", "series": ["Thermal ALD on RuAl(110) with Al(N(CH3)2)3 and then H2, in which the metal's precursor changes", "Thermal ALD on RuAl(110) from RuH2(PF3)4, in which the co-reactant changes", "Thermal ALD from RuH2(PF3)4 and Al(N(CH3)2)3 and then H2, in which the film or its face changes"], "conditions": "RuH2(PF3)4 at 10 Pa for 2 s, then Al(N(CH3)2)3 at 100 Pa for 10 s, then H2 at 100 Pa for 10 s, each followed by 5 s in vacuum. Single Al(N(CH3)2)3 units are in equilibrium with larger molecules, which are taken to land as such units with no barrier.", "method": {"slab": "The slab was cut from the crystal at rev-vdW-DF2's lattice (a = 2.993 Å), and is 6.3 Å thick, with its lowest 50% of atoms held and Al and Ru outermost. In rev-vdW-DF2 its surface energy is 42% above that of the lowest face that was tried, (100), at chemical potentials midway between those of the film's equilibria with its two neighbouring solids.", "dft": "Plane-wave PAW DFT in our DFT code. Each adsorbed fragment and each step was calculated alone on a slab about 11 to 14 Å wide. Learned potentials proposed poses and paths, and rev-vdW-DF2 gave the structures and the adsorbates' harmonic vibrations. r²SCAN+rVV10, optB88-vdW and RPBE are single points on those. optB88-vdW is close kin to rev-vdW-DF2, so their agreement shows little. RPBE has no dispersion, and can leave a molecule unbound on those structures, which acts as a false barrier to its landing, so its kinetics means little for bulky precursors. r²SCAN+rVV10 would make this slab a magnet, so for states with a moment it ran without spin, and rev-vdW-DF2's change with spin was added. ", "network": "The steps were listed by rule: the loss of each ligand, the scissions of small fragments, chosen transfers of H and of ligands, and the ways to volatile products. A step outside that list may be faster. A metal complex or silane that any of our cycles doses is taken only in the pose in which it lands, even where a step makes it on the face. Some have a form that is lower by 0.2 to about 2 eV, so such a step can be far too slow. A larger ligand breaks down only by the one or two routes that a rough search with the learned potential PET-MAD found easiest, and takes H in one order. That choice matters: for one Ru precursor, adding other cycles' carbon fragments cut the growth 7 to 600 times, and the precursor's own deposition thousands of times. The co-reactant by itself runs on all this cycle's steps, which depend on the precursor's ligands, so its own deposit, and whether growth counts as self-limited, can differ greatly between cycles on one face.", "rates": "Harmonic transition-state theory, on the adsorbates' own modes less a saddle's lowest, with those under 50 cm⁻¹ raised to that, and ideal gases with their full entropy. There's no tunnelling, and equivalent paths count once. Diffusion and a molecule's landing in its adsorbed state are assumed to have no barrier. An atom joins or leaves a solid, with no barrier, as a bare adatom. On a flat face a lone one usually lies well above the solid, so the last ligand may leave more easily at a real step or island. A metal atom can also do so with one of the face's O, as at a kink, and in a further run with one halogen. Either can give etching, which may or may not be real. Where DFT's layers of a compound film's own elements, or of Al or Zn, gather into islands, atoms also pass straight between those and the solids, which can speed etching as well as growth, though a step's values are a lone adatom's. Other atoms first have to leave theirs.", "simulation": "Our own mean-field rate equations, with 15 sites a nm² and nothing fitted to measurements, ran from the clean face for up to 100 cycles. Residues can go on building up for thousands, so even a growth that isn't marked as still changing may later fall, or stop. By-products never return, one with a metal, Si or B but no C or H leaves no faster than its vapour pressure in that functional allows (where it isn't also a reactant, and the calculated solids and 100 Pa of O2 can make it up; RPBE's is often many powers of ten above the others', and can give false etching), and the face keeps its structure. In a cycle, residues stay on top and block the face, and a solid that their chemical potentials favour is only noted. The precursor was also run by itself, on the steps that all its cycles on this face share, and once more with its metal's carbides, nitrides, oxides and phosphides free to grow and one atomic layer of the film within reach. Any carbon of its own can also become graphite, with no barrier, in a third such run, and in no other. In those three its own O, and its N except on a nitride, are crowded as its other fragments are. No other solid has a surface of its own, so the model can miss the growth of an oxide that ends a real window. The cycles ended sooner only where they repeated exactly, or were very slow to integrate. Any others are marked as still changing if their deposit varied by over 5% plus 0.005 atoms a nm² in the last 30, unless they swing. A swing's mean can depend on the time steps. The metal and each calculated compound of the film's two elements can grow, with no barrier to nucleation or to mixing, though a bare metal atom reaches a compound only through its pure solid, and one atomic layer of the earlier film can react in each cycle, or in the whole of a reactant's run by itself. Many windows rest on that depth. Bare foreign adatoms that are under 1e-20 a site name no solid, unless the face also holds islands of them, or bare carbon chains.", "crowding": "A fragment's binding weakens as in DFT's layers of it, or of one with the same two or more atoms other than H, and steeply beyond the densest, which a small cell can make too sharp for a large ligand. Any other, and NH3, is raised by the layer's spreading pressure times its van der Waals footprint, and if it's volatile by at most its binding. Any attraction in DFT's layers is left out, unless single atoms gather into islands. A gas with a calculated vapour pressure counts as volatile above 1e-4 Pa, a sharp switch that can itself start or stop the growth. Only this cycle's own layers lend their curves, so another cycle on this face may crowd the same fragment differently. A molecule that may lie on top of the layer takes almost no room, so one that evaporates slowly can pile up past a layer. A metal complex's saddle is raised as its reactants are, and any other by the mean of its two sides. There are no hydrogen bonds between unlike species, so NH3 and H2O are hindered too much. In 5678 of our rev-vdW-DF2 calculations of a fragment or a saddle in a layer of another, made after this rule was chosen, the mean rise was 0.52 eV, and 0.80 eV by this rule, whose mean error was 0.50 eV (77% of the rises' mean size). 40% of those layers were of O, CO, Cl or F, and 75% on pure metals. A full layer can jam, since a step's products need their whole size in it, which can give a false lack of growth. Growth can be very sensitive to those sizes: making one residue 7% smaller cut one cycle's a hundredfold, and giving fragments that differ only in H their own sizes, in place of one, moved some onsets by over 200 K, in several functionals alike. The model also assumes that H crowds only H, that bare metal atoms crowd only each other, that a co-reactant's own O, N, halogen, Si, B, Al or Zn species crowd only each other (but for O beside a halide or oxide precursor), and that all the rest crowd each other. In DFT's layers those groups do crowd each other. The assumption stands in for a real layer's defects and for reactions on top of it, so the groups' amounts can add up to more than a real face holds. One further run has a single group. Where a layer was calculated in two cells, and its lone fragment binds more strongly in the wider one than in the narrower, that gain is left out, as is any smaller repulsion."}, "checks_against_measurements": ["This model missed our pass mark against published processes (70% of each outcome right, and temperatures within 50 K, better than guessing their median and 75% in order). So did an earlier version, whose cases guided its changes. It ran at its own doses, on flat faces, and is fitted to no case, but wasn't built blind to any. Growth counted, self-limited or not, at any temperature that the paper tried, unless one foreign solid stayed favoured. The figures are rev-vdW-DF2's. Its new cases are too few for a pass. Of 6 processes that grew the metal, it grew it in 3, but all of those are just old cases with one more dose. In 6 that grew an oxide or a nitride, it grew no metal, but nothing else either. For 7 precursors, its temperatures of decomposition were a mean 219 K from the published ones (42% of the absolute temperature; +162 K with its sign), or 120 K (23%; +40 K) if their carbon can become graphite, against 85 K for guessing their median. Many of the published ones are only upper bounds, and one is disputed. On the old cases, which are no test of the changes, it grew the metal in 19 of the 24 that did (RPBE in 4, and rev-vdW-DF2 in 2 if every adsorbate crowds every other), and wrongly in 3 of the 11 that didn't. It was off by 78 K (16%; +58 K) in 18 lowest reported temperatures of growth, against 47 K for guessing, and by 267 K (50%; +255 K) in 8 of decomposition, or 126 K (24%; +37 K) with graphite, against 86 K. Temperatures outside 50 to 650 °C count as those ends, and without graphite 9 of the 15 precursors didn't decompose below 650 °C. Most of the processes that grew the metal burn the ligands of Ru, Rh or Ir, and none confirms the model's growth from a chloride, or of a silicide or an aluminide.", "The model also missed our pass mark on published processes for Co, Cu, Ni, Pt, W and four nitrides, with no silicide or aluminide among them. They were listed beforehand, but the model was then changed after runs on closely related cycles, and a few weren't calculated. In rev-vdW-DF2 it grew the metal in 13 of 15 that did (7 if every adsorbate crowds every other, and 4 in RPBE), though two of those were only a Cu precursor's own decomposition. The count stayed at 13 until more of nitrogen's steps were added, which made it 14, but that came after these results had been seen, so the gain is no test. It grew the metal in just 2 of 12 more that had been set aside as poorer tests. It grew a conducting nitride in 2 of 10 that did, and only from 450 °C. Of 28 that gave an oxide, another nitride or nothing, it wrongly grew the conductor in 11 (4 with that crowding), and nothing in 14. With O₂ or O₃ as the only co-reactant, all 12 processes of Co, Cu, Ni and W really gave oxides, but it gave the metal in 7. It was off by a mean 122 K (23% of the absolute temperature; +89 K with its sign) in 11 lowest reported temperatures of growth, most of all on the nitrides, against 79 K for guessing their median. In 11 temperatures of decomposition, many only bounds and none on Cu or Ni, it was off by 264 K (51%; +264 K), or 135 K (26%; +84 K) with graphite, against 66 K. Those figures count as 650 °C the 2 that didn't grow below that, and the 7 that didn't decompose (1 with graphite).", "Against the tabulated enthalpies of 26 whole reactions of 12 precursors (halides, carbonyls and RuO₄), for each molecule of precursor, the mean absolute error was 1.57 eV (47% of the mean size) in rev-vdW-DF2, 1.59 (47%) in r²SCAN+rVV10, 1.94 (57%) in optB88-vdW and 1.76 (52%) in RPBE. Every one was too far uphill in every method, so the methods' spread doesn't show this error. VASP repeated three of them in all but RPBE, and was a further 0.05 to 0.36 eV uphill (2% to 13% of the error). In rev-vdW-DF2, 93 differences between them of over 0.3 eV (5.1 on average) were 15% off, and 95% had the right sign. So rev-vdW-DF2 missed our pass mark (0.5 eV and 15%). For 3 that burn two precursors' ligands, the mean absolute error was 5.53 eV (8.9% of the mean size) in rev-vdW-DF2, 4.46 (7.1%) in r²SCAN+rVV10, 5.67 (9.1%) in optB88-vdW and 4.88 (7.8%) in RPBE. So rev-vdW-DF2 missed our pass mark (the same).", "Against 15 barriers of small molecules on Ru, Rh, Ir and NiAl, derived from measurements (three are those of functionals that match molecular beams, one of them RPBE), the mean absolute error was 0.41 eV (46% of the mean size) in rev-vdW-DF2, 0.50 (55%) in r²SCAN+rVV10, 0.35 (39%) in optB88-vdW and 0.16 (18%) in RPBE. On average rev-vdW-DF2 put the 7 from the gas 0.56 eV (77%) too low, the 5 splittings on the surface 0.29 eV (31%) too low and the 3 recombinations 0.28 eV (22%) too high. In rev-vdW-DF2, 29 differences between them of over 0.2 eV (0.87 on average) were 58% off, and 86% had the right sign. So rev-vdW-DF2 missed our pass mark (0.2 eV and 25%, with differences under 50% off and 85% right in sign). RPBE met it. Trends between faces are barely tested. No measured case had a halogen, a precursor or a large ligand, or was on Mo or a silicide.", "Against 9 binding energies of H, O and small molecules on Ru, Rh and Ir, derived from measurements, the mean absolute error was 0.33 eV (29% of the mean size) in rev-vdW-DF2, 0.49 (43%) in r²SCAN+rVV10, 0.33 (29%) in optB88-vdW and 0.29 (25%) in RPBE. In rev-vdW-DF2, all of them were too strong. RPBE's error is mostly that of NH₃ and two alkanes, which it binds too weakly or not at all. In rev-vdW-DF2, 7 differences between them of over 0.2 eV (0.61 on average) were 25% off, and 100% had the right sign. So rev-vdW-DF2 missed our pass mark (0.2 eV and 25%, with differences under 50% off and 85% right in sign). Trends between faces are barely tested. No measured case had a halogen, a precursor or a large ligand, or was on Mo or a compound."], "this_network": {"fragments": 86, "steps": {"with a saddle": 124, "with no saddle on their lowest proposed path": 1, "with an estimated top": 4, "dropped, since a fragment of theirs falls apart by itself": 1, "left out for want of a value": 1}, "layers": 18, "left_out": ["RuH2(PF3)4* + H* → RuH(PF3)4* + H2*"]}, "how_steps_are_given": "Each functional's list is the reaction energy and the barrier (electronic, in eV), and log10 of the rate constant per second at 200, 300 and 400 °C. All are for the bare face, and count from reactants that lie apart, so crowding changes them. A rate is the constant times each reactant's coverage, and a landing's is for one site at its dose's pressure. The bonds and the prefactor are rev-vdW-DF2's, and the prefactor goes with the electronic barrier at 300 °C. The lists of fastest steps rank only scissions, chosen transfers and desorption, and not additions or most other reverse steps, which may be faster.", "cycle": {"simulation": "rev-vdW-DF2's at 400 °C", "outcome": "the cycles deposit an excess of the co-reactant's metal, with solid AlP favoured; the precursor by itself deposits more if its residues can form Ru2P", "route": "A closed route for one unit of film, which doesn't run at any useful rate. It's pieced together from the commonest steps in any of that simulation's cycles, with a preference for taking up a co-reactant and for ordinary by-products. On balance this route takes up no H2.", "net": {"reaction": "RuH2(PF3)4(g) + 1/2 [Al(N(CH3)2)3]2(g) → RuAl(s) + HN(CH3)2(g) + 4 PF3(g) + 2 CH3NCH2(g) + 3/2 H2(g)", "electronic energy, and free energy at 200, 300 and 400 °C with each gas at 1 bar, in eV": {"rev-vdW-DF2": [4.95, -0.9, -1.99, -3.08], "r²SCAN+rVV10": [6.22, 0.37, -0.72, -1.81], "optB88-vdW": [5.17, -0.68, -1.77, -2.85], "RPBE": [3.2, -2.66, -3.75, -4.83]}, "agreement": "The functionals agree on the sign at 300 °C, where they differ by up to 3.03 eV, or 147% of its mean size.", "by_other_methods": {"about": "Enthalpy at 298 K, partly from measurement. The gases and the solid's free atoms are in each method, in Gaussians, with rev-vdW-DF2's vibrations. The atoms condense by their elements' measured enthalpies of sublimation (CRC Handbook, 2000), and a compound forms from its elements in rev-vdW-DF2. It has no spin–orbit coupling, whose lowering of a heavy atom would put deposition further downhill. No rate or simulation uses it. Against the tabulated enthalpies of 12 reductions of gaseous halides and oxides by H₂, the mean absolute error was 0.46 eV (20% of the mean size) in ωB97M-V, 0.55 (23%) in ωB97M(2) and 0.35 (15%) in CCSD(T). So ωB97M-V missed our pass mark (0.5 eV and 15%). On the 26 reactions by which the slabs' methods were checked, the mean absolute error was 0.72 eV (21% of the mean size) in ωB97M-V, 0.85 (25%) in ωB97M(2) and 0.32 (9.4%) in CCSD(T). On the 3 that burn ligands, the mean absolute error was 1.68 eV (2.7% of the mean size) in ωB97M-V, 1.68 (2.7%) in ωB97M(2) and 0.32 (2.1%) in CCSD(T) (on the 1 that gave a value). No scored case had Rh or Ir.", "enthalpy_at_25_°C_eV": {"ωB97M-V": 4.89, "ωB97M(2)": 5.48}}}, "doses": [{"dose": "RuH2(PF3)4", "sum": "1/9 Ru4Al13(s) + RuH2(PF3)4(g) → 13/9 RuAl(s) + 4 PF3(g) + H2(g)", "steps": [{"step": "RuH2(PF3)4(g) → RuH2(PF3)4*", "rev-vdW-DF2": [-1.18, 0.0, 3.6, 3.5, 3.5], "r²SCAN+rVV10": [-1.47, 0.0, 3.6, 3.5, 3.5], "optB88-vdW": [-1.32, 0.0, 3.6, 3.5, 3.5], "RPBE": [0.35, 0.35, -5.4, -4.7, -4.2]}, {"step": "RuH2(PF3)4* → RuH(PF3)4* + H*", "note": "In DFT further bonds parted beyond its top.", "rev-vdW-DF2": [-2.06, 0.0, 13.0, 13.1, 13.1], "r²SCAN+rVV10": [-2.56, 0.0, 13.0, 13.1, 13.1], "optB88-vdW": [-1.88, 0.0, 12.9, 12.9, 12.9], "RPBE": [-1.22, 0.15, 11.2, 11.5, 11.7], "bonds_at_the_saddle": "Ru–H 1.89 Å", "log10_prefactor": 13.1}, {"step": "RuH(PF3)4* → Ru(PF3)4* + H*", "rev-vdW-DF2": [-0.45, 0.23, 10.6, 11.0, 11.3], "r²SCAN+rVV10": [-0.46, 0.24, 10.5, 10.9, 11.3], "optB88-vdW": [-0.43, 0.22, 10.6, 11.0, 11.3], "RPBE": [-0.47, 0.23, 10.5, 11.0, 11.3], "bonds_at_the_saddle": "Ru–H 2.43 Å", "log10_prefactor": 13.0}, {"step": "Ru(PF3)4* → Ru(PF3)3* + PF3*", "rev-vdW-DF2": [-0.76, 0.46, 8.0, 8.9, 9.5], "r²SCAN+rVV10": [-0.7, 0.55, 7.0, 8.1, 8.8], "optB88-vdW": [-0.78, 0.42, 8.4, 9.2, 9.7], "RPBE": [-1.2, 0.32, 9.4, 10.0, 10.5], "bonds_at_the_saddle": "Ru–P 2.91 Å", "log10_prefactor": 12.9}, {"step": "Ru(PF3)3* → Ru(PF3)2* + PF3*", "rev-vdW-DF2": [-0.62, 0.17, 11.0, 11.3, 11.6], "r²SCAN+rVV10": [-0.62, 0.26, 10.1, 10.6, 10.9], "optB88-vdW": [-0.58, 0.14, 11.3, 11.6, 11.8], "RPBE": [-0.74, 0.06, 12.2, 12.3, 12.4], "bonds_at_the_saddle": "Ru–P 3.66 Å", "log10_prefactor": 12.8}, {"step": "Ru(PF3)2* → Ru(PF3)* + PF3*", "rev-vdW-DF2": [-0.19, 0.44, 7.7, 8.5, 9.1], "r²SCAN+rVV10": [-0.05, 0.48, 7.3, 8.2, 8.8], "optB88-vdW": [-0.18, 0.42, 7.9, 8.7, 9.2], "RPBE": [-0.23, 0.41, 8.0, 8.7, 9.3], "bonds_at_the_saddle": "Ru–P 2.98 Å", "log10_prefactor": 12.4}, {"step": "Ru(PF3)* → Ru* + PF3*", "rev-vdW-DF2": [-0.58, 9.1, 9.6, 10.0], "r²SCAN+rVV10": [-0.65, 0.16, 10.5, 10.8, 11.0], "optB88-vdW": [-0.55, 9.1, 9.6, 10.0], "RPBE": [-0.46, 0.35, 8.5, 9.1, 9.6], "bonds_at_the_saddle": "Ru–P 3.11 Å", "log10_prefactor": 12.2}, {"step": "PF3* → PF3(g)", "times": "4", "rev-vdW-DF2": [2.05, 2.05, -4.4, -0.8, 1.7], "r²SCAN+rVV10": [2.42, 2.42, -8.3, -4.0, -1.0], "optB88-vdW": [2.02, 2.02, -4.1, -0.5, 1.9], "RPBE": [1.5, 1.5, 1.5, 4.1, 5.8], "log10_prefactor": 17.3}, {"step": "1/7 Ru4Al13(s) → 2/7 Ru2Al3(s) + Al*", "times": "7/9", "reaction_energy_eV": {"rev-vdW-DF2": -0.61, "r²SCAN+rVV10": -0.59, "optB88-vdW": -0.62, "RPBE": -0.37}}, {"step": "Ru2Al3(s) → 2 RuAl(s) + Al*", "times": "2/9", "reaction_energy_eV": {"rev-vdW-DF2": -0.04, "r²SCAN+rVV10": 0.12, "optB88-vdW": -0.08, "RPBE": 0.21}}, {"step": "2 H* → H2*", "rev-vdW-DF2": [0.52, 0.54, 7.8, 8.9, 9.7], "r²SCAN+rVV10": [0.66, 0.67, 6.3, 7.7, 8.7], "optB88-vdW": [0.5, 0.53, 8.0, 9.1, 9.9], "RPBE": [0.49, 0.51, 8.1, 9.2, 10.0], "bonds_at_the_saddle": "H–H 1.18 Å", "log10_prefactor": 13.7}, {"step": "H2* → H2(g)", "rev-vdW-DF2": [0.78, 0.78, 6.4, 7.8, 8.7], "r²SCAN+rVV10": [0.94, 0.94, 4.7, 6.4, 7.5], "optB88-vdW": [0.69, 0.69, 7.4, 8.6, 9.4], "RPBE": [0.56, 0.56, 8.7, 9.7, 10.4], "log10_prefactor": 14.7}, {"step": "Ru* → Ru(s)", "reaction_energy_eV": {"rev-vdW-DF2": -1.53, "r²SCAN+rVV10": -1.58, "optB88-vdW": -1.46, "RPBE": -1.42}}, {"step": "Ru(s) + Al* → RuAl(s)", "reaction_energy_eV": {"rev-vdW-DF2": -0.38, "r²SCAN+rVV10": -0.54, "optB88-vdW": -0.37, "RPBE": -0.63}}]}, {"dose": "Al(N(CH3)2)3", "sum": "1/2 [Al(N(CH3)2)3]2(g) → Al(N(CH3)2)* + 2 CH3NCH2(g) + H2(g)", "steps": [{"step": "[Al(N(CH3)2)3]2(g) → 2 Al(N(CH3)2)3*", "times": "1/2", "rev-vdW-DF2": [-4.03, 0.0, 4.7, 4.6, 4.3], "r²SCAN+rVV10": [-4.52, 0.0, 4.7, 4.6, 4.5], "optB88-vdW": [-3.83, 0.0, 4.7, 4.6, 4.5], "RPBE": [-0.44, 0.0, -4.5, -6.8, -8.4]}, {"step": "Al(N(CH3)2)3* → Al(N(CH3)2)2* + N(CH3)2*", "rev-vdW-DF2": [0.28, 0.59, 7.0, 8.1, 8.9], "r²SCAN+rVV10": [0.33, 0.61, 6.7, 7.9, 8.8], "optB88-vdW": [0.34, 0.57, 7.2, 8.3, 9.1], "RPBE": [0.27, 0.41, 8.9, 9.7, 10.3], "bonds_at_the_saddle": "Al–N 2.25 Å", "log10_prefactor": 13.3}, {"step": "Al(N(CH3)2)2* → Al(N(CH3)2)* + N(CH3)2*", "rev-vdW-DF2": [0.24, 0.56, 8.0, 9.1, 9.9], "r²SCAN+rVV10": [0.25, 0.56, 8.0, 9.1, 10.0], "optB88-vdW": [0.25, 0.54, 8.3, 9.4, 10.2], "RPBE": [-0.16, 0.27, 11.1, 11.7, 12.2], "bonds_at_the_saddle": "Al–N 2.29 Å", "log10_prefactor": 14.1}, {"step": "N(CH3)2* → CH3NCH2* + H*", "times": "2", "rev-vdW-DF2": [-0.7, 0.27, 10.9, 11.3, 11.5], "r²SCAN+rVV10": [-0.88, 0.25, 11.2, 11.5, 11.7], "optB88-vdW": [-0.55, 0.36, 10.0, 10.5, 10.9], "RPBE": [-0.59, 0.33, 10.3, 10.7, 11.0], "bonds_at_the_saddle": "C–H 1.50 Å", "log10_prefactor": 13.7}, {"step": "CH3NCH2* → CH3NCH2(g)", "times": "2", "rev-vdW-DF2": [1.91, 1.91, -2.2, 1.3, 3.8], "r²SCAN+rVV10": [2.15, 2.15, -4.8, -0.9, 1.9], "optB88-vdW": [1.8, 1.8, -1.0, 2.3, 4.6], "RPBE": [0.85, 0.85, 9.1, 10.6, 11.7], "log10_prefactor": 18.1}, {"step": "2 H* → H2*", "values": "as above"}, {"step": "H2* → H2(g)", "values": "as above"}]}, {"dose": "H2", "sum": "4/9 RuAl(s) + Al(N(CH3)2)* + 1/2 H2(g) → 1/9 Ru4Al13(s) + HN(CH3)2(g)", "steps": [{"step": "H2(g) → H2*", "times": "1/2", "rev-vdW-DF2": [-0.78, 0.0, 5.8, 5.7, 5.7], "r²SCAN+rVV10": [-0.94, 0.0, 5.8, 5.7, 5.7], "optB88-vdW": [-0.69, 0.0, 5.8, 5.7, 5.7], "RPBE": [-0.56, 0.0, 5.8, 5.7, 5.7]}, {"step": "H2* → 2 H*", "times": "1/2", "rev-vdW-DF2": [-0.52, 0.02, 13.0, 13.1, 13.1], "r²SCAN+rVV10": [-0.66, 0.01, 13.0, 13.1, 13.1], "optB88-vdW": [-0.5, 0.03, 13.0, 13.1, 13.1], "RPBE": [-0.49, 0.02, 13.0, 13.1, 13.1], "bonds_at_the_saddle": "H–H 1.18 Å", "log10_prefactor": 13.2}, {"step": "Al(N(CH3)2)* + H* → Al* + HN(CH3)2*", "note": "Its top is the highest of several saddles.", "rev-vdW-DF2": [0.37, 1.27, -0.8, 1.5, 3.1], "r²SCAN+rVV10": [0.48, 1.48, -3.1, -0.4, 1.5], "optB88-vdW": [0.37, 1.28, -1.0, 1.4, 3.0], "RPBE": [0.77, 1.62, -4.6, -1.6, 0.5], "bonds_at_the_saddle": "Al–N 1.97 Å, N–H 1.51 Å", "log10_prefactor": 12.6}, {"step": "HN(CH3)2* → HN(CH3)2(g)", "rev-vdW-DF2": [1.28, 1.28, 4.3, 6.4, 7.9], "r²SCAN+rVV10": [1.41, 1.41, 2.8, 5.2, 6.9], "optB88-vdW": [1.3, 1.3, 4.1, 6.2, 7.8], "RPBE": [0.46, 0.46, 13.0, 13.1, 13.1], "log10_prefactor": 17.7}, {"step": "4/9 RuAl(s) + Al* → 1/9 Ru4Al13(s)", "reaction_energy_eV": {"rev-vdW-DF2": 0.48, "r²SCAN+rVV10": 0.43, "optB88-vdW": 0.5, "RPBE": 0.24}}]}]}, "competing_reactions": {"fastest_steps_of_each_reactant_and_ligand": {"RuH2(PF3)4*": [{"step": "RuH2(PF3)4* → RuH(PF3)4* + H*", "values": "as above"}, {"step": "RuH2(PF3)4* → RuH2(PF3)3* + PF3*", "note": "Its top isn't a converged saddle, but is held where a learned potential's was.", "rev-vdW-DF2": [-2.78, 9.4, 10.0, 10.3], "r²SCAN+rVV10": [-3.04, 0.28, 9.5, 10.0, 10.4], "optB88-vdW": [-2.63, 0.31, 9.2, 9.8, 10.2], "RPBE": [-2.5, 0.53, 6.8, 7.8, 8.5], "log10_prefactor": 12.5}, {"step": "RuH2(PF3)4* → RuH2(PF3)4(g)", "rev-vdW-DF2": [1.18, 1.18, 5.7, 7.9, 9.4], "r²SCAN+rVV10": [1.47, 1.47, 2.7, 5.4, 7.2], "optB88-vdW": [1.32, 1.32, 4.3, 6.7, 8.3], "RPBE": [-0.35, 0.0, 13.0, 13.1, 13.1], "log10_prefactor": 18.3}], "Al(N(CH3)2)3*": [{"step": "Al(N(CH3)2)3* → Al(N(CH3)2)2* + N(CH3)2*", "values": "as above"}, {"step": "Al(N(CH3)2)3* → Al(N(CH3)2)3(g)", "rev-vdW-DF2": [2.96, 2.96, -11.1, -5.6, -1.8], "r²SCAN+rVV10": [3.32, 3.32, -14.9, -8.8, -4.5], "optB88-vdW": [2.93, 2.93, -10.8, -5.4, -1.6], "RPBE": [0.65, 0.65, 13.0, 13.1, 13.1], "log10_prefactor": 20.4}], "H2*": [{"step": "H2* → 2 H*", "values": "as above"}, {"step": "H2* → H2(g)", "values": "as above"}], "PF3*": [{"step": "PF3* → PF2* + F*", "rev-vdW-DF2": [-0.51, 0.63, 6.7, 7.8, 8.6], "r²SCAN+rVV10": [-0.46, 0.7, 5.9, 7.2, 8.1], "optB88-vdW": [-0.5, 0.59, 7.1, 8.2, 8.9], "RPBE": [-0.27, 0.76, 5.2, 6.6, 7.6], "bonds_at_the_saddle": "P–F 2.36 Å", "log10_prefactor": 13.3}, {"step": "PF3* → PF3(g)", "values": "as above"}], "N(CH3)2*": [{"step": "N(CH3)2* → CH3NCH2* + H*", "values": "as above"}]}, "the_precursor_alone": {"about": "One dose and purge of the precursor on the clean face at 400 °C, in rev-vdW-DF2's simulation.", "gases_given_off_less_taken_up_per_nm2": {"RuH2(PF3)4(g)": -1.5, "H2(g)": 1.5, "PF3(g)": 1.4, "AlF3(g)": 0.56, "AlF(g)": 0.5}, "left_on_each_nm2": {"P*": 4.4, "AlF*": 3.4, "AlF3*": 1.6, "AlF2*": 1.4}, "one_of_its_routes": "RuH2(PF3)4(g) → Ru(s) + 4 PF3(g) + H2(g)", "steps": [{"step": "RuH2(PF3)4(g) → RuH2(PF3)4*", "values": "as above"}, {"step": "RuH2(PF3)4* → RuH(PF3)4* + H*", "values": "as above"}, {"step": "RuH(PF3)4* → Ru(PF3)4* + H*", "values": "as above"}, {"step": "Ru(PF3)4* → Ru(PF3)3* + PF3*", "values": "as above"}, {"step": "Ru(PF3)3* → Ru(PF3)2* + PF3*", "values": "as above"}, {"step": "Ru(PF3)2* → Ru(PF3)* + PF3*", "values": "as above"}, {"step": "Ru(PF3)* → Ru* + PF3*", "values": "as above"}, {"step": "PF3* → PF3(g)", "times": "4", "values": "as above"}, {"step": "2 H* → H2*, with no saddle by assumption", "note": "Many starts of H2* fell apart as they relaxed on the learned potential PET-MAD, so the simulation lets it split and rejoin with no saddle, beside any path that has one. DFT didn't test that.", "reaction_energy_eV": {"rev-vdW-DF2": 0.52, "r²SCAN+rVV10": 0.66, "optB88-vdW": 0.5, "RPBE": 0.49}}, {"step": "H2* → H2(g)", "values": "as above"}, {"step": "Ru* → Ru(s)", "values": "as above"}]}, "by_thermodynamics": {"about": "Each reactant's most favourable overall reaction by itself or with the film, whatever its rate, among the calculated solids and this network's gases, by rev-vdW-DF2's free energy at 300 °C.", "RuH2(PF3)4": {"reaction": "4 RuAl(s) + RuH2(PF3)4(g) → 4 AlF3(s) + Ru2P(s) + 3 RuP(s) + H2(g)", "electronic energy, and free energy at 200, 300 and 400 °C with each gas at 1 bar, in eV": {"rev-vdW-DF2": [-18.77, -17.83, -17.64, -17.43], "r²SCAN+rVV10": [-20.15, -19.21, -19.02, -18.82], "optB88-vdW": [-19.85, -18.91, -18.72, -18.51], "RPBE": [-14.56, -13.62, -13.42, -13.22]}, "agreement": "The functionals agree on the sign at 300 °C, where they differ by up to 5.60 eV, or 33% of its mean size."}, "Al(N(CH3)2)3": {"reaction": "4 RuAl(s) + [Al(N(CH3)2)3]2(g) → 6 AlN(s) + 4 Ru(s) + 3 C(s) + 9 CH4(g)", "electronic energy, and free energy at 200, 300 and 400 °C with each gas at 1 bar, in eV": {"rev-vdW-DF2": [-13.65, -18.98, -19.92, -20.84], "r²SCAN+rVV10": [-14.42, -19.75, -20.69, -21.61], "optB88-vdW": [-14.43, -19.76, -20.7, -21.62], "RPBE": [-12.83, -18.16, -19.1, -20.02]}, "agreement": "The functionals agree on the sign at 300 °C, where they differ by up to 1.60 eV, or 8% of its mean size."}, "H2": "none"}, "decomposition_in_the_gas": {"method": "Single points in Gaussian bases in our DFT code, on PBE0-D3(BJ) structures, for the single steps that a search with the learned potential OrbMol-v2 found likeliest. Saddles have transition-state theory's rates, and bonds that break without one a ceiling, from rejoining at every collision. The rates are for 10 Pa of the vapour in 100 Pa of N2, and are forward ones alone, so less is lost where the products rejoin. Surfaces, chains and routes of several steps aren't counted, and can be far faster. Against 5 measured rates of silanes' and aluminium alkyls' eliminations at high pressure, the rates were off by a mean factor of 18.1 in ωB97M-V, 19.8 in PBE0-D3(BJ) and 86.0 in r²SCAN-D4. As free-energy barriers, in ωB97M-V, 8 differences between them of over 0.2 eV (0.68 on average) were 29% off, and 100% had the right sign. So ωB97M-V missed our pass mark (tenfold, with differences under 50% off and 85% right in sign). No transition metal's rate was checked, nor the slowing at low pressure. These rates aren't in the simulation.", "RuH2(PF3)4": {"fastest_at_400_°C": "RuH2(PF3)4 → RuH2(PF3)3 + PF3", "log10 of a ceiling on the calculated channels' forward rate per second at 200, 300 and 400 °C": {"ωB97M-V": [-0.7, 2.8, 5.2], "PBE0-D3(BJ)": [-0.5, 2.6, 4.9], "r²SCAN-D4": [-0.1, 2.9, 5.0], "ωB97M(2)": [-1.4, 1.9, 4.3], "CCSD(T)": [-1.1, 2.2, 4.7]}}, "Al(N(CH3)2)3": {"fastest_at_400_°C": "Al(N(CH3)2)3 → AlH(N(CH3)2)2 + CH3NCH2", "doubts": ["These are the rates of the route through single Al(N(CH3)2)3 alone, and neither the vapour's rate nor a ceiling on it: at 300 °C it's mostly oligomers, which may decompose far faster by themselves.", "Some of these results are doubtful; see the notes after them."], "log10 of the calculated channels' forward rate per second at 200, 300 and 400 °C": {"ωB97M-V": [-10.5, -5.0, -1.2], "PBE0-D3(BJ)": [-9.6, -4.3, -0.5], "r²SCAN-D4": [-8.3, -3.2, 0.4], "ωB97M(2)": [-10.5, -5.0, -1.2], "CCSD(T)": [-10.8, -5.3, -1.4]}, "notes_on_the_results": {"doubts": ["The splitting of Al2(N(CH3)2)6 isn't counted as decomposition. In ωB97M-V, under 0.1% of the formula units in 10 Pa are single Al(N(CH3)2)3 at 100 °C, and 16.8% at 400 °C. The total lacks their reactions with each other, and the oligomers' own channels."]}}, "H2": {"fastest_at_400_°C": "H2 → 2 H", "log10 of a ceiling on the calculated channels' forward rate per second at 200, 300 and 400 °C": {"ωB97M-V": [-39.8, -31.6, -25.8], "PBE0-D3(BJ)": [-38.0, -30.1, -24.5], "r²SCAN-D4": [-39.4, -31.3, -25.6], "ωB97M(2)": [-39.8, -31.6, -25.8], "CCSD(T)": [-40.2, -31.9, -26.1]}}}}, "simulated_growth": {"about": "Simulated every 25 °C. Growth is the metal's atoms a nm² in the last cycle, and counts from 0.15. It's unlimited, as in chemical vapour deposition, if it's over 30 or if a dose of the precursor by itself still deposits over a quarter as much after 200 to 1,900 s of it, on the shared steps, which lack any traps or routes that this cycle's add. That deposit may then still be changing, by tenfold or more. What one reactant deposits otherwise is named at about that share, and etching is a net loss of the metal. Such rates assume an endless supply of gas. Self-limited growth needn't be saturated, since the cycle may clear the residues that stop a reactant by itself. A window is where growth is self-limited, the metal's share of the deposit is within 9 at.% of the film's, the precursor doesn't go on depositing with its residues, and no foreign solid is named. One is named only if it's favoured at the end of every dose (in unlimited growth, of the precursor's), among the elements and the incomplete set of compounds, nearly all binary, that were calculated. The face also has to hold over one atom a nm² of each of its foreign elements, even if only in whole ligands, so a solid may be favoured within a window too. Of several, the one that gains most for each of its atoms is named, though another may be more stable. All four functionals put every checked deposition from a halide, a carbonyl or RuO4 too far uphill, by about half of its enthalpy's mean size, so a lack of growth, or etching, may be false even where they agree.", "doubt": "Any metal from the precursor by itself grows at this compound face's rates, though it would soon cover the face, so such growth may be false.", "rev-vdW-DF2": {"outcomes": {"50 to 100 °C": "no growth of RuAl, with solid AlF3 favoured", "125 to 225 °C": "no growth of RuAl, with solid AlF3 favoured; the precursor by itself deposits more if its residues can form Ru2P", "250 to 300 °C": "no growth of RuAl, with solid AlN favoured; the precursor by itself deposits more if its residues can form Ru2P", "325 to 375 °C": "no growth of RuAl, with solid AlP favoured; the precursor by itself deposits more if its residues can form Ru2P", "400 to 425 °C": "the cycles deposit an excess of the co-reactant's metal, with solid AlP favoured; the precursor by itself deposits more if its residues can form Ru2P", "450 °C": "the cycles deposit an excess of the co-reactant's metal, with solid AlP favoured; the co-reactant by itself, from the clean face, goes on depositing its own metal; the precursor by itself deposits more if its residues can form Ru2P", "475 to 500 °C": "unlimited growth, off the film's composition, with solid AlP favoured; the co-reactant by itself, from the clean face, goes on depositing its own metal; the precursor by itself deposits more if its residues can form Ru2P", "525 to 650 °C": "growth, off the film's composition, with solid AlP favoured; the co-reactant by itself, from the clean face, goes on depositing its own metal; the precursor by itself deposits more if its residues can form Ru2P"}, "°C": [100, 150, 200, 250, 300, 350, 400], "Ru in a cycle": [0.0076, 0.017, 0.052, 0.085, 0.097, 0.099, 0.11], "Al in a cycle": [0, 0, 0, 0.17, 0.2, 0.2, 1.6], "Ru from the precursor alone": [0, 0.13, 0.34, 0.35, 0.38, 0.41, 0.41], "the same if its residues can form solids": [0.11, 0.33, 0.41, 0.51, 0.58, 0.6, 0.62], "still_changing_in_the_last_cycle": "175 to 650 °C", "earlier_cycles_that_did_grow_where_the_last_doesn't,_if_ten_or_more": {"175 °C": 16, "200 °C": 31, "225 °C": 44, "250 °C": 48, "275 °C": 61, "300 °C": 64, "325 °C": 62, "350 °C": 65, "375 °C": 69}, "at_375_°C_where_the_cycles_give_no_growth": {"left_on_each_nm2": {"Al*": 14, "P*": 8.3, "AlF*": 6.7, "AlH*": 0.88}, "most_limiting_step": "RuH2(PF3)4* → RuH(PF3)4* + H*, in the dose and purge of RuH2(PF3)4. Its barrier on the bare face is 0.00 eV. Made ten times faster both ways, it raises the growth a few cycles later from 0.096 to 0.39, the most of 40 tried that pile up no residue. Over the last 20 of 200 more cycles the mean growth is 0.12 with that haste, and 0.052 without."}}, "r²SCAN+rVV10": {"outcomes": {"50 to 150 °C": "no growth of RuAl, with solid AlF3 favoured", "175 to 300 °C": "no growth of RuAl, with solid AlF3 favoured; the precursor by itself deposits more if its residues can form Ru2P", "325 to 425 °C": "no growth of RuAl, with solid AlN favoured; the precursor by itself deposits more if its residues can form Ru2P", "450 °C": "no growth of RuAl, with solid AlP favoured; the precursor by itself deposits more if its residues can form Ru2P", "475 °C": "unlimited growth, off the film's composition, with solid AlF3 favoured; the precursor by itself deposits more if its residues can form Ru2P", "500 °C": "unlimited growth, off the film's composition, with solid AlF3 favoured; the co-reactant by itself, from the clean face, goes on depositing its own metal; the precursor by itself deposits more if its residues can form Ru2P", "525 to 550 °C": "unlimited growth, off the film's composition, with solid AlP favoured; the co-reactant by itself, from the clean face, goes on depositing its own metal; the precursor by itself deposits more if its residues can form Ru2P", "575 to 650 °C": "growth, off the film's composition, with solid AlP favoured; the co-reactant by itself, from the clean face, goes on depositing its own metal; the precursor by itself deposits more if its residues can form Ru2P"}, "°C": [100, 150, 200, 250, 300, 350, 400], "Ru in a cycle": [0, 0, 0, 0.0087, 0.023, 0.038, 0.067], "Al in a cycle": [0, 0, 0, 0, 0, 0.078, 0.14], "Ru from the precursor alone": [0, 0, 0.057, 0.34, 0.41, 0.45, 0.49], "the same if its residues can form solids": [0.0067, 0.079, 0.36, 0.44, 0.59, 0.84, 1.1], "still_changing_in_the_last_cycle": "325 to 475 and 550 °C", "where_the_film_loses_almost_only_Al,_which_can't_last": "75 °C", "earlier_cycles_that_did_grow_where_the_last_doesn't,_if_ten_or_more": {"300 °C": 12, "325 °C": 16, "350 °C": 19, "375 °C": 20, "400 °C": 24}, "at_400_°C_where_the_cycles_give_no_growth": {"left_on_each_nm2": {"Al*": 14, "P*": 9.0, "AlF*": 3.5, "Al(N(CH3)2)*": 2.7}, "most_limiting_step": "RuH2(PF3)4* → RuH(PF3)4* + H*, in the dose and purge of RuH2(PF3)4. Its barrier on the bare face is 0.00 eV. Made ten times faster both ways, it raises the growth a few cycles later from 0.066 to 0.19, the most of 42 tried that pile up no residue. Over the last 20 of 200 more cycles the mean growth is 0.11 with that haste, and 0.063 without."}}, "optB88-vdW": {"outcomes": {"50 to 75 °C": "no growth of RuAl, with solid AlF3 favoured", "100 to 175 °C": "no growth of RuAl, with solid AlF3 favoured; the precursor by itself deposits more if its residues can form RuP", "200 to 300 °C": "no growth of RuAl, with solid AlN favoured; the precursor by itself deposits more if its residues can form RuP", "325 to 350 °C": "no growth of RuAl, with solid AlP favoured; the precursor by itself deposits more if its residues can form RuP", "375 to 425 °C": "the cycles deposit an excess of the co-reactant's metal, with solid AlP favoured; the precursor by itself deposits more if its residues can form RuP", "450 to 625 °C": "unlimited growth, off the film's composition, with solid AlP favoured; the co-reactant by itself, from the clean face, goes on depositing its own metal; the precursor by itself deposits more if its residues can form RuP", "650 °C": "growth, off the film's composition, with solid AlP favoured; the co-reactant by itself, from the clean face, goes on depositing its own metal; the precursor by itself deposits more if its residues can form RuP"}, "°C": [100, 150, 200, 250, 300, 350, 400], "Ru in a cycle": [0, 0.013, 0.024, 0.038, 0.042, 0.052, 0.086], "Al in a cycle": [0, 0, 0.074, 0.084, 0.087, 0.22, 1.4], "Ru from the precursor alone": [0.01, 0.25, 0.38, 0.37, 0.37, 0.37, 0.38], "the same if its residues can form solids": [0.2, 0.37, 0.47, 0.59, 0.64, 0.63, 0.63], "still_changing_in_the_last_cycle": "175 to 375 and 525 °C", "earlier_cycles_that_did_grow_where_the_last_doesn't,_if_ten_or_more": {"200 °C": 13, "225 °C": 12, "250 °C": 21, "275 °C": 23, "300 °C": 23, "325 °C": 26, "350 °C": 30}, "at_350_°C_where_the_cycles_give_no_growth": {"left_on_each_nm2": {"Al*": 13, "P*": 8.1, "AlF*": 7.4}, "most_limiting_step": "RuH2(PF3)4* → RuH(PF3)4* + H*, in the dose and purge of RuH2(PF3)4. Its barrier on the bare face is 0.00 eV. Made ten times faster both ways, it raises the growth a few cycles later from 0.051 to 0.26, the most of 39 tried that pile up no residue. Over the last 20 of 200 more cycles the mean growth is 0.1 with that haste, and 0.043 without."}}, "RPBE": {"outcomes": {"50 to 325 °C": "no growth of RuAl, with solid AlN favoured", "350 to 450 °C": "no growth of RuAl, with solid Al4C3 favoured", "475 to 650 °C": "no growth of RuAl"}, "°C": [100, 150, 200, 250, 300, 350, 400], "Ru in a cycle": [0, 0, 0, 0, 0, 0, 0], "Al in a cycle": [0, 0, 0, 0.0064, 0.067, 0.54, 0.9], "Ru from the precursor alone": [0, 0, 0, 0, 0, 0, 0], "still_changing_in_the_last_cycle": "225 to 250, 325 to 350 and 425 to 650 °C", "at_400_°C_where_the_cycles_give_no_growth": {"left_on_each_nm2": {"Al*": 14, "C*": 3.7, "AlH*": 0.28}, "most_limiting_step": "RuH2(PF3)4* → RuH(PF3)4* + H*, in the dose and purge of RuH2(PF3)4. Its barrier on the bare face is 0.15 eV. Made ten times faster both ways, it raises the growth a few cycles later from 3.1e-05 to 0.00024, the most of 65 tried that pile up no residue. Over the last 20 of 200 more cycles the mean growth is 0.00024 with that haste, and 3.1e-05 without."}}, "rev-vdW-DF2, if every adsorbate crowds every other": {"50 to 225 °C": "no growth of RuAl, with solid AlF3 favoured", "250 to 325 °C": "no growth of RuAl, with solid RuP favoured", "350 to 650 °C": "no growth of RuAl, with solid RuP favoured; the precursor by itself deposits more if its residues can form Ru2P"}}, "one_simulated_cycle": {"about": "Cycle 100 of rev-vdW-DF2's simulation at 400 °C, on each nm². Only the largest amounts are given.", "doses": [{"dose": "RuH2(PF3)4", "gases_given_off_less_taken_up": {"PF3(g)": 0.44, "H2(g)": 0.11, "RuH2(PF3)4(g)": -0.11}, "left_after_its_purge": {"Al*": 14, "P*": 8.2, "AlH*": 4.8, "AlF*": 0.89, "Al(N(CH3)2)*": 0.14}, "change_in_solids": {"Al(s)": -0.53, "RuAl6(s)": 0.065}}, {"dose": "Al(N(CH3)2)3", "gases_given_off_less_taken_up": {"H2(g)": 4.3, "Al(N(CH3)2)3(g)": -1.5, "HCN(g)": 0.73, "CH3NCH2(g)": 0.099, "AlF(g)": 0.027, "[Al(N(CH3)2)3]2(g)": -0.025}, "left_after_its_purge": {"Al*": 14, "P*": 8.2, "Al(N(CH3)2)*": 4.0, "AlF*": 0.86, "C2*": 0.35}, "change_in_solids": {"Al(s)": 2.5}}, {"dose": "H2", "gases_given_off_less_taken_up": {"H2(g)": -4.9, "HN(CH3)2(g)": 3.7, "C2H4(g)": 0.35, "CH4(g)": 0.23, "HCN(g)": 0.2, "CH3NCH2(g)": 0.043, "AlF(g)": 0.0052}, "left_after_its_purge": {"Al*": 14, "P*": 8.2, "AlH*": 4.8, "AlF*": 0.85, "Al(N(CH3)2)*": 0.14}, "change_in_solids": {"Al(s)": -0.9}}], "atoms_still_piling_up_in_each_cycle": {"H": 0.028}}, "simulated_window_up_to_400_°C": {"rev-vdW-DF2": "none", "r²SCAN+rVV10": "none", "optB88-vdW": "none", "RPBE": "none", "agreement": "No functional has one.", "rev-vdW-DF2, if every adsorbate crowds every other": "none", "rev-vdW-DF2, if the steps whose tops weren't found have no barrier": "none"}}